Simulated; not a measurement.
{"formula": "CaPdAs", "space_group": "P-6m2", "property": "relaxed structure and formation energy", "method": {"name": "r²SCAN", "program": "dft", "known_error": "On compounds other than oxides and halides in our tests, it missed measured formation enthalpies by 0.06 eV per atom and volumes by 1.6% on average. Its competing phases and elements may have used any of our builds. Put on one zero, their energies agreed within 0.13 meV per atom in nine of ten, but about one magnetic run in fifty ended in another state."}, "notes": ["A learned potential took the relaxation's first steps, and DFT finished it. No distortion of lower symmetry was looked for, except any that an order of spins or orbitals brings, so the crystal may be unstable against one.", "The hull is built from a list of measured and predicted phases of these elements, in the same method. Most of those were relaxed by a learned potential and then loosely by DFT, which in a few left the potential's cell as it was.", "In our tests the cohesive energies of 22 transition metals missed by 0.4 eV per atom on average, and a compound carries its elements' errors in proportion.", "The states at the Fermi level are averaged over about 0.1 eV.", "The formation energy is relative to fcc Ca, fcc Pd (ferromagnetic in r²SCAN, unlike the real metal; the moments lower that metal by about 10 meV per Pd atom) and black As (not its usual form)."], "values": {"formation_energy_eV_per_atom": -1.058, "energy_above_hull_meV_per_atom": 0, "cohesive_energy_eV_per_atom": 4.08, "band_gap_eV": 0.0, "states_at_fermi_level_per_eV_per_atom": 0.42, "unenhanced_sommerfeld_coefficient_mJ_per_K2_per_mol_of_atoms": 1.0, "density_g_per_cm3": 5.78, "volume_Å3_per_atom": 21.22, "magnetic_order": "none", "dimensions_of_bonding": 3, "is_polar": false, "nearest_neighbours_Å": {"Pd–As": 2.45, "Ca–As": 3.19}, "neighbours": {"Ca": "6 As at 3.19 Å and 6 Pd at 3.19 Å [CaAs₆ trigonal prism]", "Pd": "3 As at 2.45 Å and 6 Ca at 3.19 Å [PdAs₃ trigonal plane]", "As": "3 Pd at 2.45 Å and 6 Ca at 3.19 Å"}, "lowest_mixture_of_other_formulas": [{"formula": "Ca5Pd6As6", "space_group": "Pmma", "share_of_atoms": 0.63, "formation_energy_eV_per_atom": -0.997, "structure_is_by_analogy": true}, {"formula": "Ca3PdAs2", "space_group": "Pnma", "share_of_atoms": 0.222, "formation_energy_eV_per_atom": -1.222, "structure_is_from": "Alexandria"}, {"formula": "CaPd2As", "space_group": "Pnma", "share_of_atoms": 0.148, "formation_energy_eV_per_atom": -0.866, "structure_is_from": "Alexandria"}], "energy_above_that_mixture_meV_per_atom": -31}, "structure": {"cell": {"a": 4.248, "c": 4.073}, "sites": [["Ca", "1a", 0, 0, 0], ["Pd", "1d", "1/3", "2/3", 0.5], ["As", "1f", "2/3", "1/3", 0.5]], "relaxed_in": "r²SCAN", "before_relaxation": {"source": "a calculated one from the Alexandria database", "space_group": "P-6m2", "cell": {"a": 4.296, "c": 4.049}, "sites": [["Ca", "1a", 0, 0, 0], ["Pd", "1d", "1/3", "2/3", 0.5], ["As", "1f", "2/3", "1/3", 0.5]]}}, "notes_on_the_results": {"notes": ["Through its 6 As, Ca shares faces with 2 Ca, edges with 6 Ca and 6 Pd, and corners with 12 Ca (Ca–As–Ca 135°) and 6 Pd. Through its 3 As, Pd shares edges with 6 Ca, and corners with 6 Ca and 6 Pd (Pd–As–Pd 120°).", "Another structure of this formula, one built by analogy with a form of CaPtAs, in space group I4_1md, is level with the crystal, and has nearly the same volume.", "Another structure of this formula, in space group Pnma, lies 13 meV per atom above the crystal.", "The relaxed crystal is itself among the listed phases, one built by analogy with a form of BaPdAs.", "No lower state came from starting with parallel spins."]}, "run_times": {"relaxation_and_ground_state": ["The learned potential PET-MAD, first guess at the structure, which DFT may not use (3 atoms): 14 s on 4 vCPUs (AMD EPYC).", "r²SCAN single point, 4 runs (3 atoms): from 8 s to 15 s (both of those: 576 k-points, spin-polarised, light settings) on 4 vCPUs (Intel Xeon), summing to 45 s.", "r²SCAN relaxation (3 atoms, 9×9×9 k-mesh, 5 steps): 13 s on 4 vCPUs (Intel Xeon).", "r²SCAN relaxation (3 atoms, 16×16×16 k-mesh, 5 steps): 12 s on 16 vCPUs (Intel Xeon).", "r²SCAN single point with band energies (3 atoms, 810 k-points, bands at 278 k-points): 21 s on 4 vCPUs (Intel Xeon).", "Together these used 9.4 vCPU-minutes."]}}